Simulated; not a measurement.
{"formula": "Ti5TaFe4", "space_group": "P4/mmm", "property": "plasma frequency and Fermi velocity", "method": {"name": "r²SCAN", "program": "The DFT code and BoltzTraP2 26.3.1", "known_error": "In our tests on 28 metals, its plasma frequencies missed the measured ones by 13% in the median and were mostly too high, most of all in the magnets Fe and FeSn, at 1.7 and 2.6 times the measured."}, "notes": ["BoltzTraP2 interpolated the bands from 2384 irreducible k-points. The sums over the Fermi surface are at 300 K, without spin–orbit coupling. The plasma frequency is Drude's, unscreened. All electrons are taken to have one mean free path λ, which isn't calculated. Correlations that make electrons heavier are left out.", "The remaining notes are on the crystal's structure and ground state.", "r²SCAN puts the magnetic metals Cr, Fe and Co too low in energy beside many of their compounds, so one that has been made can seem unstable, most of all where that element is among its competing phases."], "structure": {"cell": {"a": 2.949, "c": 15.705}, "sites": [["Ti", "1a", 0, 0, 0], ["Ti", "2g", 0, 0, 0.1868], ["Ti", "2g", 0, 0, 0.3733], ["Ta", "1d", 0.5, 0.5, 0.5], ["Fe", "2h", 0.5, 0.5, 0.0935], ["Fe", "2h", 0.5, 0.5, 0.2806]], "relaxed_in": "r²SCAN", "starting_structure": "a calculated one from the Alexandria database"}, "values": {"plasma_frequency_eV": 3.29, "rms_fermi_velocity_1e5_m_per_s": 3.94, "resistivity_times_mean_free_path_1e-16_ohm_m2": 19.1, "lowest_plasma_frequency_eV": 2.2, "highest_plasma_frequency_eV": 3.72, "resistivity_times_mean_free_path_along_best_axis_1e-16_ohm_m2": 15.0, "resistivity_times_mean_free_path_along_worst_axis_1e-16_ohm_m2": 41.1}, "ground_state": {"method": "r²SCAN", "program": "dft", "energy_above_hull_meV_per_atom": 25, "magnetic_order": "none"}, "notes_on_the_results": {"notes": ["The plasma frequency is 3.72 eV in the ab plane and 2.20 along c, with a root mean square of 3.29. On their own k-mesh, these sums have 0.37 states per eV and atom at the Fermi level.", "The resistivity times λ is 15.0 × 10⁻¹⁶ Ω m² in the ab plane and 41.1 along c, with a harmonic mean of 19.1."]}, "run_times": {"this_property": ["r²SCAN single point with band energies, 7 runs (10 atoms, 507 k-points): from 19 s (bands at 63 k-points) to 3.5 min (bands at 1,192 k-points) on 4 vCPUs, summing to 7.8 min.", "r²SCAN single point with band energies, 3 runs (10 atoms, 507 k-points): from 8 s (bands at 320 k-points) to 40 s (bands at 1,192 k-points) on 16 vCPUs (Intel Xeon), summing to 72 s.", "BoltzTraP2, band interpolation and Boltzmann transport, 5 runs (10 atoms, 9 bands): from 4 s (63 irreducible k-points) to 40 s (2,384 irreducible k-points) on 4 vCPUs (Intel Xeon), summing to 63 s.", "Together these used 55 vCPU-minutes."]}}